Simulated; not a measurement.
{"formula": "Sr10Mg2Fe3Mo5O30", "space_group": "P-1", "property": "Bader charges", "method": {"name": "r²SCAN+U (U = 2.5 eV on Fe and 2.7 eV on Mo), with Bader's analysis of the density", "program": "our DFT code", "known_error": "In our tests on over 100 crystals, our DFT code's and VASP's mean charges of an element differed by 0.01 e in the median, and by about 0.3 e at most, in perchlorates, where our DFT code's match a calculation with all the electrons."}, "notes": ["Sites are numbered by element in the order of the structure's list, and are given only where an element's atoms differ by 0.05 e or more.", "A Bader charge is not an oxidation state: in a salt it's usually smaller, and in an alloy it also counts how the atoms share the space.", "Our own script averages the atoms' charges, and gives any maximum of the density on a bond between two like atoms of a non-metal or metalloid to those atoms.", "The remaining notes are on the crystal's structure and ground state.", "The crystal's structure is within 0.1 Å of space group C2/m.", "The gap in r²SCAN+U may be too narrow, but a U on Mo or W can also open a gap in a crystal that is really a metal.", "r²SCAN+U can choose the wrong magnetic order, or give one to a crystal that really has none."], "caution": "The crystal's structure or ground state is in some doubt; see the notes after the results.", "values": {"mean_charges_e": {"Sr": 1.64, "Mg": 1.76, "Fe": 1.93, "Mo": 2.74, "O": -1.31}, "charges_of_unlike_sites_e": {"Mo1": 2.65, "Mo2": 2.64, "Mo3": 2.9, "O1": -1.36, "O2": -1.32, "O3": -1.3, "O4": -1.31, "O5": -1.34, "O6": -1.29, "O7": -1.33, "O8": -1.33, "O9": -1.29, "O10": -1.28, "O11": -1.33, "O12": -1.32, "O13": -1.26, "O14": -1.32, "O15": -1.32}, "mean_basin_volumes_Å3": {"Sr": 15.7, "Mg": 4.5, "Fe": 7.4, "Mo": 8.7, "O": 12.8}}, "structure": {"cell": {"a": 8.002, "b": 9.656, "c": 9.638, "alpha": 79.91, "beta": 65.49, "gamma": 65.61}, "sites": [["Sr", "2i", 0.0497, 0.0961, 0.3036], ["Sr", "2i", 0.1495, 0.298, 0.8979], ["Sr", "2i", 0.247, 0.5007, 0.4994], ["Sr", "2i", 0.3457, 0.703, 0.1032], ["Sr", "2i", 0.451, 0.9022, 0.6968], ["Mg", "2i", 0.2022, 0.3978, 0.1979], ["Fe", "1a", 0, 0, 0], ["Fe", "2i", 0.3999, 0.8046, 0.3998], ["Mo", "1d", 0.5, 0, 0], ["Mo", "2i", 0.0975, 0.2054, 0.5999], ["Mo", "2i", 0.3007, 0.5988, 0.7999], ["O", "2i", 0.0567, 0.6144, 0.2717], ["O", "2i", 0.0573, 0.6035, 0.8043], ["O", "2i", 0.0767, 0.0766, 0.7801], ["O", "2i", 0.1276, 0.32, 0.419], ["O", "2i", 0.1539, 0.795, 0.396], ["O", "2i", 0.1471, 0.7817, 0.9259], ["O", "2i", 0.255, 1.0133, 0.4737], ["O", "2i", 0.247, -0.0015, 0.0046], ["O", "2i", 0.2783, 0.4737, 0.9753], ["O", "2i", 0.3229, 0.7267, 0.6201], ["O", "2i", 0.3482, 0.2075, 0.5963], ["O", "2i", 0.3513, 0.1753, 0.1239], ["O", "2i", 0.4518, 0.4255, 0.6709], ["O", "2i", 0.4636, 0.3938, 0.2015], ["O", "2i", 0.4791, 0.8668, 0.1847]], "relaxed_in": "r²SCAN+U (U = 2.5 eV on Fe and 2.7 eV on Mo)", "starting_structure": "a calculated one from the Materials Project"}, "ground_state": {"method": "r²SCAN+U", "program": "our DFT code", "energy_above_hull_meV_per_atom": 5, "magnetic_order": "antiferromagnetic"}, "notes_on_the_results": {"notes": ["The remaining notes are on the crystal's structure and ground state.", "The crystal's relaxation moved far from the starting structure.", "In its magnetic order, a distortion shifts atoms by up to 0.02 Å, which is averaged out in the structure that is given."]}, "run_times": {"this_property": ["Our DFT code, r²SCAN+U single point with Bader charges (100 atoms, 40 k-points, spin-polarised): 16 min on 32 vCPUs (AMD EPYC)."]}}